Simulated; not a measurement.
{"property": "migration barrier, by several methods", "host": "GaN", "host_structure": "wurtzite", "defect": "interstitial W", "charge": 3, "unpaired_electrons": 1, "definition": "The highest point of the lowest path that was found on which the guest can travel without end in at least one direction, counted from the defect's lowest form (a form is a relaxed local minimum), at a fixed charge and spin. As for diffusion in equilibrium, the path needn't pass through that form, though a guest that starts there has to get out of it first. The guest may take a host atom's site while that atom stays beside it (within 3.3 Å for the lowest form, unless the path has a lower one, and about 4.7 Å on the way, or 0.3 Å more in the larger cell). It leaves out the energy to form the defect, and any trapping at others. That path is r²SCAN's, for travel within the (0 0 1) plane. A rough first look in r²SCAN tried the charges +6, +5, +4, +3 and +2. This one was taken as the lowest of those over part of the gap. It needn't be the stable one at a given Fermi level.", "in_every_method": "The structures are r²SCAN's, in fixed supercells on the host's r²SCAN lattice, and the other methods' values are at those. A method shares the doubts of those that it builds on. There is no zero-point, thermal or spin–orbit term, and the two functionals have no added dispersion term. The number of unpaired electrons is held. A charged cell has a uniform background, and no correction, which would nearly cancel in a barrier.", "check_against_measurements": "Only the two functionals were set against measurements of anything like this defect. The search can miss a lower form or path, which no later method would mend, and a measured barrier can include trapping or be along a harder direction.", "methods": [{"method": "r²SCAN", "program": "dft", "how": "Plane-wave PAW DFT, on the host's r²SCAN lattice, with the supercell fixed and all atoms free. Forms were relaxed from many starts and joined by climbing-image elastic bands, in r²SCAN at 420 eV, in 96 sites with one mean-value k-point. The search then went on from its low forms and hops in 300 sites with one mean-value k-point. In all it took 119 relaxations and 97 bands in r²SCAN. r²SCAN's barrier is from single points on the deciding structures, at 520 eV with 2×2×2 k-points. Those runs were made earlier, and aren't among the times below.", "known_error": "It missed 10 loosely measured barriers of interstitials, most in nitrides, by 0.43 eV on average (at worst 1.15 too low).", "barrier_eV": 1.35}, {"method": "HSE06", "program": "dft", "how": "r²SCAN's value, plus the change from r²SCAN to HSE06 in self-consistent single points, in 96 sites at 520 eV with one mean-value k-point.", "known_error": "With its own structures it did about as well as r²SCAN on those.", "barrier_eV": 1.45}, {"method": "RPA+ on r²SCAN's orbitals", "program": "dft", "how": "r²SCAN's value, plus the change from r²SCAN to exact exchange with random-phase correlation and a local short-range correction, evaluated once on r²SCAN's orbitals. That is for the whole cell of 96 sites at 500 eV, without the cores' correlation, at the one k-point (½, ½, 0).", "known_error": "It wasn't checked on this sort of defect, and was no nearer than r²SCAN to other guests' measured barriers. Another k-point moved its change by up to 0.24 eV in a test with a small gap, and by 0.03 or less in four others.", "barrier_eV": 1.44, "each_run_with_its_scf": ["44.3 minutes on 32 vCPUs, with 35 GiB", "40.6 minutes on 32 vCPUs, with 35 GiB"]}, {"method": "RPA+ on HSE06's orbitals", "program": "dft", "how": "HSE06's value, plus the change from HSE06 to exact exchange with random-phase correlation and a local short-range correction, evaluated once on HSE06's orbitals. That is for the whole cell of 96 sites at 500 eV, without the cores' correlation, at the one k-point (½, ½, 0).", "known_error": "It wasn't checked on this sort of defect, and was no nearer than r²SCAN to other guests' measured barriers. Other k-points moved its change by up to 0.05 eV in five hops in Si and Ge.", "barrier_eV": 1.45, "each_run_with_its_scf": ["67.5 minutes on 60 vCPUs, with 48 GiB", "53.6 minutes on 60 vCPUs, with 48 GiB"]}, {"method": "CCSD(T) embedded in RPA+", "program": "dft", "how": "The value in RPA+ on HSE06's orbitals, plus the change when coupled cluster with singles, doubles and perturbative triples replaces it for a region around the defect, in the same cell and at the same k-point. It keeps about 8 to 11 virtual natural orbitals for each occupied one, with an MP2 correction for more. The rest of the crystal stays in RPA+.", "known_error": "It wasn't checked on this sort of defect, and was no nearer than r²SCAN to other guests' measured barriers. A larger region or more virtual orbitals moved it by up to 0.03 eV in five simple closed-shell hops.", "why_null": "It wasn't run, since a region of whole shells, with all the nearest neighbours of the atoms that change, would have over about 33 occupied orbitals, the limit that was set for these machines' memory.", "barrier_eV": null}], "structures": {"about": "r²SCAN's places in the smaller cell, in Å, of the atoms near the change, at the minimum and then at the saddle, where like atoms are paired by nearness. The saddle needn't lie beside the minimum, so the arrows needn't show a single hop, and an atom's periodic image may be nearer to the guest than the place that is shown.", "unit_cell_ang": [[3.183, 0.0, 0.0], [-1.591, 2.757, 0.0], [0.0, 0.0, 5.183]], "supercell_ang": [[0.0, 0.0, -10.367], [9.549, -5.513, 0.0], [-9.549, -5.513, 0.0]], "atoms": ["W 0.00 0.00 0.00 → 0.92 0.55 0.91", "Ga -1.43 0.83 1.74 → -1.28 -0.08 0.84", "N -1.66 -1.05 -0.29 → -2.08 -1.20 -0.32", "N 0.07 1.96 -0.29 → 0.19 1.97 -0.18", "N 0.12 -0.07 2.50 → 0.20 -0.04 2.65", "N 1.70 -0.98 -0.11 → 1.71 -0.90 -0.11", "N -1.50 2.65 2.44 → -1.50 2.72 2.44", "N -3.04 -0.03 2.44 → -2.98 -0.04 2.31", "Ga -3.26 -0.08 0.34 → -3.56 -0.06 0.33", "Ga -1.56 2.86 0.34 → -1.53 2.77 0.49", "Ga -1.47 -1.16 3.25 → -1.52 -1.05 3.24", "Ga 0.26 1.85 3.25 → 0.06 1.92 3.24", "N 0.05 -0.03 -2.54 → 0.03 -0.04 -2.68", "Ga -3.25 1.87 3.19 → -3.09 1.81 3.07", "Ga 1.69 2.77 0.49 → 1.81 2.98 0.47", "Ga 3.28 -0.03 0.53 → 3.45 -0.08 0.47", "N -3.14 1.81 -0.18 → -3.10 1.76 -0.16", "N 1.71 2.73 2.43 → 1.66 2.72 2.43", "N 3.23 1.79 -0.15 → 3.21 1.77 -0.15", "N 3.26 -0.04 2.46 → 3.25 -0.04 2.43", "Ga -1.55 -2.85 0.49 → -1.63 -2.90 0.47", "Ga 1.73 -1.00 -2.13 → 1.63 -0.95 -2.11", "Ga -1.62 -1.04 -2.24 → -1.61 -0.99 -2.17", "Ga 0.08 1.92 -2.24 → 0.08 1.82 -2.17", "Ga 1.71 -0.99 3.12 → 1.78 -1.06 3.24", "N -1.51 -2.85 2.44 → -1.51 -2.79 2.44"]}, "run_times": ["r²SCAN single point, in the DFT code, 2 runs (97 atoms): 19 to 24 s each on 16 vCPUs (AMD EPYC).", "HSE06 single point, in the DFT code, 2 runs (97 atoms): 96 to 138 s each on 16 vCPUs (AMD EPYC).", "RPA+ single point on r²SCAN's orbitals, in the DFT code, 2 runs (97 atoms): 2,439 to 2,659 s each on 32 vCPUs (AMD EPYC).", "RPA+ single point on HSE06's orbitals, in the DFT code, 2 runs (97 atoms): 3,217 to 4,054 s each on 60 vCPUs (Intel Xeon)."]}